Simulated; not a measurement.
{"formula": "SrIn2Se4", "space_group": "Cccm", "property": "refractive index and optical absorption", "method": {"name": "r²SCAN+rVV10 by independent particles, moved to HSE06's gap, without excitons, local fields, phonons or spin–orbit coupling", "program": "dft", "known_error": "In our tests on 54 crystals with direct gaps over 1.2 eV, it missed the refractive index measured below the gap by 3% on average, while Abbe numbers were about a quarter too high, and absorption near the edge was often only half the measured."}, "notes": ["The onsets share the error of HSE06's gap. In our tests on 150 semiconductors to which it gave 1 to 4 eV, HSE06 missed the measured gap by 0.3 eV on average, and was up to about 1 eV too narrow in ionic ones.", "The remaining notes are on the crystal's structure and ground state.", "The gap in r²SCAN+rVV10 is typically 20 to 30% too narrow, by our tests."], "caution": "The crystal's structure or ground state is in some doubt; see the notes after the results.", "structure": {"cell": {"a": 6.765, "b": 10.898, "c": 11.023}, "sites": [["Sr", "4a", 0, 0, 0.25], ["In", "8l", 0.003, 0.2725, 0], ["Se", "8k", 0.25, 0.25, 0.1805], ["Se", "8l", 0.2209, 0.9293, 0]], "relaxed_in": "r²SCAN+rVV10", "starting_structure": "a calculated one from the Alexandria database"}, "values": {"refractive_index_at_long_wavelengths": 2.51, "electronic_permittivity": 6.28, "refractive_index_at_589_nm": 2.71, "refractive_index_at_589_nm_by_polarisation": {"along a": 2.89, "along b": 2.62, "along c": 2.61}, "birefringence_at_long_wavelengths": 0.228, "birefringence_at_589_nm": 0.285, "abbe_number": null, "onset_of_direct_absorption_at_1_per_μm_eV": 2.79, "onset_above_band_gap_eV": 0.15, "onset_of_direct_absorption_at_10_per_μm_eV": 3.3, "direct_absorption_at_589_nm_per_μm": 0, "efficiency_of_an_ideal_solar_cell_0.5_μm_thick_by_direct_absorption_percent": 6.8}, "ground_state": {"method": "r²SCAN+rVV10", "program": "dft", "energy_above_hull_meV_per_atom": 9, "magnetic_order": "none"}, "notes_on_the_results": {"notes": ["Every transition is moved up by 0.44 eV, which makes the least direct gap 2.74 eV, as in HSE06. The band gap in HSE06 is 2.64 eV, and without phonons nothing is absorbed between the two.", "The transition across r²SCAN+rVV10's least direct gap, at Γ, is allowed: its Kane energy 2|p|²/m is 2.46 eV, as a mean over polarisations (0.00 along a, 7.4 along b and 0.00 along c). Another strong transition lies only 0.06 eV higher, and isn't counted.", "Some polarisation reaches 1 per μm at 2.75 eV, and at 2.95 eV all of them do, a spread of 0.20 eV. By axis, it is first reached at 2.95 eV along a, 2.75 eV along b and 2.80 eV along c.", "Up to 10 eV, the mean ε₂, smoothed by 0.1 eV, has peaks of 9.5 at 4.3 eV and 9.8 at 5.9 eV.", "The mean index rises by 0.2037 from 656 to 486 nm, for an Abbe number of 8.4, which doesn't count, since the crystal absorbs at or near those wavelengths.", "Sunlight (AM1.5G) offers 4.6 mA/cm² above the band gap of 2.64 eV, of which a film 500 nm thick on a mirror, with no reflection at its front, absorbs 3.2 by direct transitions. With only the radiative loss of a perfect absorber with that gap, a film's efficiency would be 6.8%.", "The remaining notes are on the crystal's structure and ground state.", "The crystal lies 9 meV per atom above another structure of this formula, one from the Materials Project in space group Fddd."]}, "run_times": {"this_property": ["HSE06 single point with band energies (14 atoms, 32 k-points, bands at 4 k-points): 33 s on 16 vCPUs (AMD EPYC).", "r²SCAN+rVV10 single point with independent-particle optics (14 atoms, 48 k-points, 24-point k-mesh for the optics, 182 bands, k·p interpolation between the k-points): 2.1 min on 4 vCPUs (AMD EPYC).", "r²SCAN+rVV10 single point with independent-particle optics (14 atoms, 48 k-points, 1 k-point for the optics, 37 empty bands): 42 s on 4 vCPUs (AMD EPYC).", "Together these used 20 vCPU-minutes."]}}